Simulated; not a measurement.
{"formula": "Mn6Zn2CN", "space_group": "P4/mmm", "property": "orbital make-up of the electronic states", "method": {"name": "r²SCAN, with Löwdin's projections of the states", "program": "our DFT code", "known_error": "In our tests on 61 crystals, our DFT code and VASP agreed within 0.05 eV on a centre and 1 point on a share nine times in ten, but another choice of orbitals often changes a share by 10 to 60% of itself, and typically moves a centre by 0.1 eV, or by 0.3 for an early metal's d and 0.7 for a metal's p."}, "notes": ["Our DFT code projects the states on free atoms' orbitals, made orthogonal by Löwdin's method, and our own script averages over energy, so counts and shares are approximate.", "A shell's centre is the mean energy of the middle 80% of its filled states, over all its element's atoms, and its marks are the means around their 10% and 90% points. Its count includes its share of the bonds, so a formally empty shell has one too.", "What a shell has below the lowest energy that is counted, as in the 2s bands of N, O and F, is left out, so its count can be short.", "In our tests against measurement (in arXiv:1505.05245 and arXiv:2007.11150), r²SCAN put the d states of Zn and Cd 1.6 to 3.2 eV too high.", "Energies are from the Fermi level, and states are counted down to −12 eV, or −17 for Zn 3d. A shell may have gaps between its marks, so its centre is a mean and needn't be a level. Weight in a distant band can pull a mark far out, and the centre too.", "Densities of states are of both spins, and are converged to about 5%, except beside narrow peaks and in dips. Those at the Fermi level are averaged over about 0.1 eV, so beside a steep edge they take in its tail.", "The rest of the states lies in shells that aren't named, such as most elements' outer s, or in no orbital, as between the atoms. Most metals' empty p shells aren't projected on, so their neighbours' counts and shares take in part of that weight.", "The remaining notes are on the crystal's structure and ground state.", "r²SCAN can give a metal moments that are too large, or that the real one lacks, and can choose the wrong order.", "r²SCAN's large moments on Mn made several metals' volumes over 5% too large in our tests."], "caution": "The crystal's structure or ground state is in some doubt; see the notes after the results.", "structure": {"cell": {"a": 3.991, "c": 7.864}, "sites": [["Mn", "2e", 0, 0.5, 0.5], ["Mn", "2f", 0, 0.5, 0], ["Mn", "2g", 0, 0, 0.2505], ["Zn", "2h", 0.5, 0.5, 0.2379], ["C", "1a", 0, 0, 0], ["N", "1b", 0, 0, 0.5]], "relaxed_in": "r²SCAN", "starting_structure": "a calculated one from the Materials Project"}, "values": {"filled_shells": {"Mn 3d": {"electrons_per_atom": 5.6, "centre_eV": -3.03, "lower_mark_eV": -5.5, "upper_mark_eV": -1.0}, "Zn 3d": {"electrons_per_atom": 10.0, "centre_eV": -7.39, "lower_mark_eV": -7.6, "upper_mark_eV": -7.1}, "C 2p": {"electrons_per_atom": 3.7, "centre_eV": -4.9, "lower_mark_eV": -7.1, "upper_mark_eV": -2.2}, "N 2p": {"electrons_per_atom": 4.4, "centre_eV": -6.29, "lower_mark_eV": -7.9, "upper_mark_eV": -2.7}}, "states_at_the_fermi_level_per_eV_per_atom": 0.36, "mean_states_per_eV_per_atom_in_ranges_from_the_fermi_level": {"−1.5 to 0 eV": 0.46, "−0.3 to 0 eV": 0.38, "0 to 0.3 eV": 0.44, "0 to 1.5 eV": 0.62}, "shares_at_the_fermi_level_percent": {"Mn 3d": 73, "C 2p": 5, "N 2p": 1, "Zn 3d": 1, "the rest": 20}, "states_at_the_fermi_level_per_eV_per_atom_of_its_element": {"Mn 3d": 0.44, "Zn 3d": 0.01, "C 2p": 0.19, "N 2p": 0.043}}, "ground_state": {"method": "r²SCAN", "program": "our DFT code", "energy_above_hull_meV_per_atom": 0, "magnetic_order": "ferrimagnetic", "kind_of_order_is_decided_in_this_method": false}, "notes_on_the_results": {"notes": ["Within 1.5 eV of the Fermi level the density of states, per eV and atom and averaged over about 0.1 eV, is highest (0.87) at the upper end of that range. Within 1.5 eV of the Fermi level it is lowest (0.35) at −0.05 eV.", "The remaining notes are on the crystal's structure and ground state.", "The magnetic order is undecided, since the lowest states are too close to rank with confidence."]}, "run_times": {"this_property": ["Our DFT code, r²SCAN single point with density of states (10 atoms, 405 k-points, 2,601-point k-mesh for the density of states, spin-polarised): 35 s on 16 vCPUs (AMD EPYC)."]}}